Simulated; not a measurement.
{"formula": "YZnSbO", "space_group": "P4/nmm", "property": "dielectric response", "method": {"name": "r²SCAN perturbation theory, at 0 K", "program": "dft", "known_error": "In our tests against measurements, in r²SCAN, electronic permittivities of main-group and closed-shell compounds were typically 4% too high (65 crystals), and static ones from 20 to 40 were 16% off (20, mostly measured at room temperature)."}, "notes": ["In our tests on crystals that have gaps under 1.5 eV and no Pb or Bi, the electronic permittivity was up to 40% off.", "The indices and the reflectance, at normal incidence, hold well below the gap and above the vibrations, and the polarisability is by Clausius and Mossotti's relation. A single permittivity is a mean over directions, and the single index and the reflectance follow from the mean electronic permittivity. The principal indices are listed lowest first, and the birefringence is their spread.", "Tensors have x along a and y in the plane of a and b, and a Born tensor is that of the atom at its site's listed position, with a row for each direction of the field.", "The listed frequencies are harmonic, at Γ and transverse, with each degenerate set given once. Stability away from Γ wasn't calculated.", "The values leave out spin–orbit coupling.", "The remaining notes are on the crystal's structure and ground state.", "With spin–orbit coupling a gap in r²SCAN is usually too narrow, so it needn't be nearer the real one than the gap without."], "caution": "Some of these results are doubtful; see the notes after them.", "values": {"static_permittivity": 26.7, "electronic_permittivity": 10.6, "ionic_permittivity": 16.1, "refractive_index": 3.25, "principal_refractive_indices": [2.91, 3.414, 3.414], "birefringence": 0.503, "reflectance_below_the_gap": 0.281, "electronic_polarisability_Å3_per_formula_unit": 14.2, "static_permittivity_tensor": [[28.3, 0, 0], [0, 28.3, 0], [0, 0, 23.4]], "electronic_permittivity_tensor": [[11.7, 0, 0], [0, 11.7, 0], [0, 0, 8.47]], "born_charges_e": [{"site": "Y", "mean": 4.94, "tensor": [[4.69, 0, 0], [0, 4.69, 0], [0, 0, 5.45]]}, {"site": "Zn", "mean": 1.57, "tensor": [[1.9, 0, 0], [0, 1.9, 0], [0, 0, 0.93]]}, {"site": "Sb", "mean": -2.92, "tensor": [[-3.34, 0, 0], [0, -3.34, 0], [0, 0, -2.1]]}, {"site": "O", "mean": -3.59, "tensor": [[-3.24, 0, 0], [0, -3.24, 0], [0, 0, -4.28]]}], "infrared_active_frequencies_cm-1": [53, 89, 132, 202, 330, 410], "permittivity_that_each_adds": [3.58, 2.65, 4.24, 0.71, 3.29, 1.62], "other_optical_frequencies_cm-1": [64, 123, 153, 159, 163, 209, 334, 462], "highest_polar_longitudinal_frequency_cm-1": 521}, "structure": {"origin_choice": 2, "cell": {"a": 4.068, "c": 9.431}, "sites": [["Y", "2c", 0.25, 0.25, 0.3916], ["Zn", "2a", 0.75, 0.25, 0], ["Sb", "2c", 0.25, 0.25, 0.8122], ["O", "2b", 0.75, 0.25, 0.5]], "relaxed_in": "r²SCAN", "starting_structure": "a calculated one from the Alexandria database"}, "ground_state": {"method": "r²SCAN", "program": "dft", "energy_above_hull_meV_per_atom": 13, "magnetic_order": "none"}, "notes_on_the_results": {"notes": ["The k-mesh may be coarse for the vibrations. It wasn't refined further, since a small error in their forces would change the static permittivity by under 4%.", "The least direct gap is only 0.82 eV in r²SCAN, whose gaps are usually too narrow, so the electronic permittivity and the figures that grow with it may be too large. In our tests r²SCAN's ε∞ was 7% above measurement in GaAs, but 29% in Cu₂O, whose band edge has d states.", "Of the 16.1 that the ions add to the mean permittivity, 4.24 comes from the vibration at 132 cm⁻¹ (kinetic energy 56% Zn and 43% Sb), 3.58 from that at 53 cm⁻¹ (55% Y, 22% Zn and 15% Sb) and 3.29 from that at 330 cm⁻¹ (87% O and 13% Y). The polar vibrations' mean frequency, weighted by what each adds and taken over inverse squares, is 91 cm⁻¹.", "The lowest optical vibration's kinetic energy is 55% Y, 22% Zn and 15% Sb, and the highest one's 100% O.", "The structure's symmetry forbids piezoelectricity.", "The remaining notes are on the crystal's structure and ground state.", "In r²SCAN, a gap as narrow as this crystal's is often half the real one, or less."]}, "run_times": {"this_property": ["r²SCAN DFPT Γ-point phonons, permittivity and Born charges with their ground state (8 atoms, 144 k-points, 784-point k-mesh for the density and further k-points of its own for the field's response): 71 s on 16 vCPUs (Intel Xeon)."]}}